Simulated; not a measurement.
{"formula": "CuGa2", "space_group": "P4/mmm", "property": "Bader charges", "method": {"name": "r²SCAN, with Bader's analysis of the density", "program": "our DFT code", "known_error": "In our tests on over 100 crystals, our DFT code's and VASP's mean charges of an element differed by 0.01 e in the median, and by about 0.3 e at most, in perchlorates, where our DFT code's match a calculation with all the electrons."}, "notes": ["A Bader charge is not an oxidation state: in a salt it's usually smaller, and in an alloy it also counts how the atoms share the space.", "Our own script averages the atoms' charges, and gives any maximum of the density on a bond between two like atoms of a non-metal or metalloid to those atoms.", "Electrons between the atoms, as in an electride, count as an atom's unless the density has a maximum there.", "The remaining notes are on the crystal's structure and ground state.", "A real form can lie above another if it is made at high pressure or temperature. DFT can also misrank two forms, as r²SCAN puts rutile above anatase, and hcp Co above bcc."], "values": {"mean_charges_e": {"Cu": -0.23, "Ga": 0.12}, "mean_basin_volumes_Å3": {"Cu": 13.0, "Ga": 16.3}}, "structure": {"cell": {"a": 2.815, "c": 5.749}, "sites": [["Cu", "1a", 0, 0, 0], ["Ga", "2h", 0.5, 0.5, 0.2833]], "relaxed_in": "r²SCAN", "starting_structure": "a measured one from the Crystallography Open Database"}, "ground_state": {"method": "r²SCAN", "program": "our DFT code", "energy_above_hull_meV_per_atom": 20, "magnetic_order": "none"}, "notes_on_the_results": {"notes": ["The remaining notes are on the crystal's structure and ground state.", "The crystal lies 20 meV per atom above another structure of this formula, one built by analogy with a form of CuAl₂, in space group Fm-3m."]}, "run_times": {"this_property": ["Our DFT code, r²SCAN single point with Bader charges (3 atoms, 4,624 k-points): 15 s on 4 vCPUs (AMD EPYC)."]}}